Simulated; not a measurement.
{"kind": "a ferroelectric domain wall's energy and its barrier to moving", "material": "ZnO", "phase": "wurtzite (P6₃mc), whose non-polar parent has flat hexagonal layers. That phase is assumed, and needn't be the stable one, nor switch in practice", "condition": "a bulk crystal strained across its polar axis, by +4% in both directions, with c relaxed, as in a film", "wall": "180° wall on (21-30), an IDB* with a kink every 2½ cells, whose step moves those kinks", "method": "Plane-wave PAW DFT at 0 K, with no applied field and no zero-point energy, in our DFT code, whose builds are named with the runs below. The main method is r²SCAN+rVV10, on whose forces the structures were relaxed. The periodic cell has 108 sites and two walls, and is 30 Å long. Its first two vectors are the single domain's, and its third was free, under that domain's own stress, so that the energies are enthalpies. The two domains were joined at a plane and relaxed, from 3 starts. The learned potential PET-MAD then relaxed 15 shaken or shifted copies of one wall, and DFT tried 1 of the other forms that it found. The step is a climbing elastic band of 7 images, on which one wall moves by 1.10 Å to its next like place, everywhere at once. PET-MAD relaxed 4 starting paths, and DFT 1 of them, with steps that the potential proposed. All that was done again in r²SCAN and PBEsol, each from its own relaxed crystal. The values in LDA and HSE06 are single points on the main method's structures, stretched to each one's own lattice, which tend to agree better than separate relaxations would. Our DFT code's energies are on a 4×2×1 k-mesh through Γ, where the relaxations had it shifted, at a cutoff of 540 eV (510 in HSE06). Its search for lower electronic states was on for each of those points, which were closed shells, without spin. A real wall moves far more easily, by small nuclei and with the help of heat.", "numerical_checks": "In a few early wurtzites and PbTiO₃, VASP's wall energies and barriers on the same structures lay within 3% of these. In 19 walls a search three times as wide changed no energy by over 0.1%, and lowered no barrier by over 3.4 mJ/m² (7%). In short cells of 17 wurtzites and PbTiO₃ the RPA's wall energies lay 3 to 14% over r²SCAN's, and its barriers within 9%. In AgI, CuI and CuBr its energies were 25 to 290% higher, and its barriers up to 41%. In nine fluorites its energies lay within 3%, but for the Pbca wall's, which were about 10 mJ/m² (35 to 71%) lower, and its barriers were up to 54% higher. In longer cells GaN's values moved by under 1%, and the energy and barrier of PbTiO₃'s 90° wall by 1.5 and 11%.", "series": ["The 180° wall on (21-30), an IDB* with a kink every 2½ cells, whose step moves those kinks, in bulk ZnO that is strained across its polar axis, changing the biaxial strain"], "lab_check": "No measured barrier or binding energy was found, nor any directly measured wall energy, so those are unchecked. The main method met five of six marks on walls' structure and gap, which were set beforehand. At GaN's (10-10) wall one domain's Ga layers lie 7.5 pm along c from the other's N layers, against a measured 8 ± 1 (7% less), and the wall expands by 4.7 pm, against 0 ± 4, which is the miss (1.7% of the planes' spacing; Labat et al., doi:10.1021/acsnano.5b03857). That plane is lower than (11-20), as is seen. The gap there is unchanged within 0.4%, where luminescence suggests a fall of 0.55% (arXiv:1607.04036). That met its mark only barely, so small changes of a gap shouldn't be trusted. In GaN with 31% Sc, the steps between facing columns are 2% larger for the metals, and 15% smaller for N, than those imaged in a film that its authors modelled at that share (arXiv:2312.08645).", "wall_energy_mJ_per_m2": {"r²SCAN+rVV10": 146.4, "r²SCAN": 137.1, "PBEsol": 133.8, "LDA": 153.3, "HSE06": 126.3}, "barrier_to_one_step_mJ_per_m2": {"r²SCAN+rVV10": 42.5, "r²SCAN": 44.3, "PBEsol": 44.8, "LDA": 48.6, "HSE06": 47.6}, "agreement": "The methods agree on the sign of the wall's energy, and span 18% of the largest value. The methods agree on the sign of the barrier, and span 13% of the largest value.", "frame": "The wall lies in the xy plane, with the domain A above it and B below, and a step moves it upwards, so that B grows. From the non-polar parent, A's cations are shifted against its anions towards +x, and B's towards −x, and at a 90° wall both towards +z as well. A row is a line of atoms along x.", "in_r²SCAN+rVV10": {"single_domain": {"lattice_Å": {"a": 3.355, "c": 4.947}, "tensile_stress_GPa": {"a": 7.7, "c": 0.0}, "change_of_polarisation_as_the_wall_passes_by_Berry_phases_µC_per_cm2": 133.6}, "expansion_across_the_wall_pm": 5, "offset_of_A's_cation_lattice_from_B's_along_x_and_y_pm": [53, 0], "rows_across_the_wall": {"columns": "element, height above the wall (Å), shift along x (Å) from the middle of its three anions in the basal plane and the two along c", "rows": ["Zn -7.0 -0.474", "Zn -6.2 -0.474", "Zn -5.9 -0.474", "Zn -5.1 -0.474", "Zn -4.8 -0.475", "Zn -4.0 -0.474", "Zn -3.7 -0.475", "Zn -2.9 -0.466", "Zn -2.6 -0.466", "Zn -1.8 -0.458", "Zn -1.5 -0.353", "Zn -0.7 -0.343", "Zn -0.4 -0.342", "Zn 0.4 0.342", "Zn 0.7 0.343", "Zn 1.5 0.353", "Zn 1.8 0.458", "Zn 2.6 0.466", "Zn 2.9 0.466", "Zn 3.7 0.475", "Zn 4.0 0.474", "Zn 4.8 0.475", "Zn 5.1 0.473", "Zn 5.9 0.474", "Zn 6.2 0.474", "Zn 7.0 0.474", "Zn 7.3 0.474"]}, "bonds_and_charges": {"about": "An ion's neighbours are the counter-ions within 1.27 times the mean of its three shortest bonds.", "in_a_domain": {"Zn": {"ions_by_number_of_neighbours": {"4": 2}, "shortest_mean_longest_bond_Å": [1.994, 1.996, 2.0], "least_and_most_Bader_charge": [1.29, 1.29]}, "O": {"least_and_most_Bader_charge": [-1.29, -1.29]}}, "within_2.9_Å_of_the_wall": {"Zn": {"ions_by_number_of_neighbours": {"4": 10}, "shortest_mean_longest_bond_Å": [1.969, 1.999, 2.063], "least_and_most_Bader_charge": [1.29, 1.29]}, "O": {"least_and_most_Bader_charge": [-1.3, -1.29]}}, "the_same_at_the_top_of_the_step": {"Zn": {"ions_by_number_of_neighbours": {"4": 10}, "shortest_mean_longest_bond_Å": [1.961, 2.006, 2.318], "least_and_most_Bader_charge": [1.29, 1.29]}, "O": {"least_and_most_Bader_charge": [-1.3, -1.29]}}}, "step": {"wall's_area_in_the_cell_Å2": 43.9, "images'_energies_meV": [0, 36, 94, 116, 116, 116, 94, 36, 0], "share_of_the_step's_dipole_by_formal_charges": [0.0, 0.13, 0.26, 0.41, 0.5, 0.59, 0.74, 0.87, 1.0], "furthest_move": "Zn, by 0.46 Å", "order": "The cell's 2 moving rows go one after another.", "field_that_would_tilt_every_image_below_the_start_to_first_order_MV_per_cm": 8.9}}, "in_r²SCAN": {"lattice_Å": {"a": 3.365, "c": 4.975}, "tensile_stress_GPa": {"a": 7.9, "c": 0.0}, "change_of_polarisation_as_the_wall_passes_by_Berry_phases_µC_per_cm2": 135.1}, "in_PBEsol": {"lattice_Å": {"a": 3.359, "c": 4.982}, "tensile_stress_GPa": {"a": 7.7, "c": 0.0}, "change_of_polarisation_as_the_wall_passes_by_Berry_phases_µC_per_cm2": 137.0}, "band_edges": {"about": "On the k-mesh, with the potentials lined up in the middles of the domains.", "r²SCAN+rVV10": {"gap_of_a_single_domain_eV": 1.241, "gap_of_the_cell_with_walls_eV": 1.237, "shifts_of_its_valence_and_conduction_edges_eV": [0.01, 0.01]}, "HSE06": {"gap_of_a_single_domain_eV": 2.5, "gap_of_the_cell_with_walls_eV": 2.5, "shifts_of_its_valence_and_conduction_edges_eV": [0.01, 0.01]}}, "structure_in_r²SCAN+rVV10": {"about": "The atoms within 5.5 Å of the plane where the domains were joined, in Å.", "cell": [[4.947, 0.0, 0.0], [0.0, 8.876, 0.0], [-0.002, 3.17, 29.751]], "atoms": ["Zn -0.191 0.000 -5.147", "O 2.756 -0.001 -5.148", "Zn 2.281 1.901 -4.787", "O 0.282 1.903 -4.783", "Zn -0.192 5.708 -4.052", "O 2.756 5.704 -4.052", "Zn 2.280 7.604 -3.688", "O 0.282 7.608 -3.683", "Zn -0.188 2.536 -2.949", "O 2.756 2.536 -2.956", "Zn 2.285 4.437 -2.583", "O 0.282 4.439 -2.587", "Zn -0.185 8.246 -1.847", "O 2.756 8.239 -1.856", "Zn 2.316 1.262 -1.507", "O 0.259 1.267 -1.493", "Zn -0.153 5.091 -0.767", "O 2.732 5.075 -0.760", "Zn 2.321 6.967 -0.398", "O 0.258 6.979 -0.386", "Zn 0.303 1.909 0.400", "O 2.366 1.897 0.388", "Zn 2.778 3.786 0.767", "O -0.107 3.801 0.761", "Zn 0.308 7.615 1.508", "O 2.365 7.609 1.495", "Zn 2.810 0.630 1.848", "O -0.131 0.637 1.858", "Zn 0.340 4.440 2.584", "O 2.342 4.438 2.588", "Zn 2.812 6.341 2.951", "O -0.132 6.340 2.958", "Zn 0.344 1.272 3.689", "O 2.343 1.268 3.685", "Zn 2.817 3.169 4.053", "O -0.131 3.173 4.053", "Zn 0.344 6.975 4.789", "O 2.343 6.973 4.785", "Zn 2.816 8.876 5.148", "O -0.131 8.877 5.150"]}, "run_times": ["r²SCAN+rVV10 relaxation of the unit cell in our DFT code, with starts or steps proposed by the learned potential PET-MAD, and its Berry phases, 2 runs (4 atoms): 22 to 23 s each on 8 vCPUs (AMD EPYC).", "r²SCAN+rVV10 relaxations and elastic bands of a clean wall in our DFT code, with starts or steps proposed by the learned potential PET-MAD (108 atoms): 987 s on 8 vCPUs (AMD EPYC).", "r²SCAN+rVV10 single points in our DFT code, with a search for lower electronic states (108 atoms): 122 s on 8 vCPUs (AMD EPYC).", "LDA relaxation of the unit cell in our DFT code, with starts or steps proposed by the learned potential PET-MAD, and its Berry phases, 2 runs (4 atoms): 22 to 38 s each on 8 vCPUs (AMD EPYC).", "LDA single points in our DFT code, with a search for lower electronic states (108 atoms): 75 s on 8 vCPUs (AMD EPYC).", "HSE06 relaxation of the unit cell in our DFT code, with starts or steps proposed by the learned potential PET-MAD, 2 runs (4 atoms): 25 to 32 s each on 8 vCPUs (AMD EPYC).", "HSE06 single points in our DFT code, with a search for lower electronic states (108 atoms): 42 s on one H200.", "r²SCAN relaxation of the unit cell in our DFT code, with starts or steps proposed by the learned potential PET-MAD, and its Berry phases, 2 runs (4 atoms): 23 to 30 s each on 8 vCPUs (AMD EPYC).", "r²SCAN relaxations and elastic bands of a clean wall in our DFT code, with starts or steps proposed by the learned potential PET-MAD (108 atoms): 1,370 s on 8 vCPUs (AMD EPYC).", "r²SCAN single points in our DFT code, with a search for lower electronic states (108 atoms): 106 s on 8 vCPUs (AMD EPYC).", "PBEsol relaxation of the unit cell in our DFT code, with starts or steps proposed by the learned potential PET-MAD, and its Berry phases, 2 runs (4 atoms): 19 to 24 s each on 8 vCPUs (AMD EPYC).", "PBEsol relaxations and elastic bands of a clean wall in our DFT code, with starts or steps proposed by the learned potential PET-MAD (108 atoms): 1,276 s on 8 vCPUs (AMD EPYC).", "PBEsol single points in our DFT code, with a search for lower electronic states (108 atoms): 105 s on 8 vCPUs (AMD EPYC)."]}